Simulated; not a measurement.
{"formula": "Tm2Ti2O7", "space_group": "Fd-3m", "property": "point defect", "of": {"defect": "Nb on Ti's site"}, "method": {"name": "DD-RSH-CAM supercell at one k-point, with the atoms held where r²SCAN left them after a search in PBEsol, and corrected for its size", "program": "VASP 6.6.1, with our DFT code for the band gap and the permittivities, and pydefect 0.10.1 for the correction", "known_error": "Seventeen donors' levels were 0.19 eV from measured ones on average, but the six deeper than 0.1 eV were 0.4 off and the worst 1.7."}, "notes": ["Where Nb has a partly filled d or f shell, its levels are less sure, since its structures and spins come from semilocal functionals, and a hybrid too can misplace such a shell.", "Only the nearest neighbours are listed, so longer bonds may be left out.", "The remaining notes are on the crystal's structure and ground state.", "A real form can lie above another if it is made at high pressure or temperature. DFT can also misrank two forms, as r²SCAN puts rutile above anatase, and hcp Co above bcc.", "Tm is calculated as trivalent, with its 4f electrons held in the core, so their moment and levels are left out. Its PAW file is pslibrary's, regenerated with an added f projector that was set by agreement with VASP.", "Tm's empty 4f level may really lie below the conduction band, and narrow the gap.", "The gap in r²SCAN is usually too narrow, unless a real 4f level lies inside it."], "caution": "Some of these results are doubtful; see the notes after them.", "structure": {"origin_choice": 2, "cell": {"a": 9.996}, "sites": [["Tm", "16c", 0, 0, 0], ["Ti", "16d", 0.5, 0.5, 0.5], ["O", "8a", 0.125, 0.125, 0.125], ["O", "48f", 0.4176, 0.125, 0.125]], "relaxed_in": "r²SCAN", "starting_structure": "a calculated one from the Materials Project"}, "values": {"host_band_gap_eV": 5.45, "stable_charges": null, "transition_levels": [{"charges": "+1/0", "above_valence_band_eV": 4.15, "below_conduction_band_eV": 1.3}, {"charges": "0/-1", "above_valence_band_eV": null, "below_conduction_band_eV": null}]}, "ground_state": {"method": "r²SCAN", "program": "our DFT code", "energy_above_hull_meV_per_atom": 16, "magnetic_order_without_4f_moments": "none"}, "notes_on_the_results": {"notes": ["Charges from +1 to −1 were calculated, in a supercell of 88 atoms whose images lie 10.0 Å apart. There, at one mean-value k-point, away from Γ, VASP relaxed ten defect structures with PBEsol, and then, with r²SCAN, the best at each charge that the defect held. A relaxation stops, often at its first step in the second functional, once it is predicted to gain under 4 meV more in the first or 8 meV in the second, and that gain is counted. One that runs out of steps may have up to 50 meV left. The size correction (after Kumagai and Oba) uses a static permittivity of over 200.", "VASP then ran DD-RSH-CAM on four of the defect's structures and on the perfect cell, with the atoms held. Those are the states that were stable in r²SCAN or might become so, with any other spin that lay lowest in PBEsol but that neither of the two could hold, and the hybrid hasn't tested any other charge. The valence-band top is the perfect cell's highest level, moved by r²SCAN's step from its k-point to the true top, and the gap of 5.5 eV is DD-RSH-CAM's by our DFT code. The 4f electrons of Tm are held in the core, so any band edge, level or trapping that they would bring is left out. DD-RSH-CAM's share of exact exchange falls from 100% at short range to 19% at long range, which is the inverse of the crystal's electronic permittivity, and is half way between at 0.3 Å. Where a band edge is made of d levels whose shell isn't full, DD-RSH-CAM's gap can be far too wide: by 1 to 3 eV in the monoxides from MnO to NiO (Liu et al., 2020, J. Phys.: Condens. Matter 32, 015502). In our tests it is 0.7 eV too wide in TiO₂, whose shell is empty, and in LiCoO₂, whose cobalt has no moment, it is 6.5 eV where HSE06 gives 4.2.", "The study in r²SCAN has these doubts. At a charge of −1, but for the move of the conduction-band bottom to HSE06's, electrons are bound hardly more deeply than in the perfect crystal, if at all, and may lie on the host. So that charge isn't counted. Whether a charge more negative than +1 is stable isn't known, since that turns on an energy that this method can't give. The hybrid ran only on its structures, so a level beside a charge of −1 isn't settled here either.", "As the Fermi level rises through the gap, the defect's charge seems to go from +1 to 0, then −1. (+1/0) lies 4.15 eV above the valence-band top and 1.30 eV below the conduction-band bottom. (0/−1) isn't settled, and came out 4.54 eV above the valence-band top and 0.92 eV below the conduction-band bottom.", "Counting from the valence-band top, the study from r²SCAN's energies, in HSE06's gap of 4.4 eV, has (+1/−1) at 3.45 eV. That puts (+1/−1) 0.96 eV below HSE06's conduction-band bottom. Not all of that study's levels are settled.", "At a charge of +1, it has 6 O at 1.98 Å, where Ti had 6 O at 1.95 Å. At a charge of 0, with one unpaired electron and 87% of the atoms' spin on one Nb, it has 6 O at 2.04 Å, where Ti had 6 O at 1.95 Å. At a charge of −1, it has 6 O at 2.00 to 2.07 Å, where Ti had 6 O at 1.95 Å.", "The remaining notes are on the crystal's structure and ground state.", "The crystal lies 16 meV per atom above another structure of this formula, one from the Materials Project in space group P2_1."]}, "run_times": {"this_property": ["Our DFT code, r²SCAN DFPT permittivity and Born charges with their ground state (22 atoms, 4×4×4 k-mesh, 6×6×6 k-mesh for the field's response in a reduced basis): 2.2 min on 16 vCPUs (AMD EPYC).", "Our DFT code, RPA@r²SCAN dielectric matrix at one q-point with its ground state (22 atoms, 4 k-points, 1,042 empty bands, 150 eV screening cutoff): 22 s on 16 vCPUs (Intel Xeon).", "Our DFT code, DD-RSH-CAM single point (22 atoms, 3×3×3 k-mesh): 32 s on 16 vCPUs (Intel Xeon).", "Our DFT code, DD-RSH-CAM's screened stand-in single point with band energies (22 atoms, 3×3×3 k-mesh, bands at 1 k-point): 44 s on 16 vCPUs (Intel Xeon).", "Our DFT code, r²SCAN single point (22 atoms, 4×4×4 k-mesh): 8 s on 4 vCPUs (AMD EPYC).", "Our DFT code, HSE06 single point with band energies (22 atoms, 3×3×3 k-mesh, bands at 1 k-point): 32 s on 16 vCPUs (AMD EPYC).", "Our DFT code, r²SCAN single point with band energies (22 atoms, 4×4×4 k-mesh, bands at 4 k-points): 5 s on 4 vCPUs (AMD EPYC).", "Our DFT code, r²SCAN DFPT Γ-point phonons, permittivity and Born charges with their ground state (22 atoms, 4×4×4 k-mesh, 6×6×6 k-mesh for the field's response in a reduced basis): 6.0 min on 16 vCPUs (AMD EPYC).", "pydefect, finite-size charge corrections, 18 runs: 2 to 6 s each on 4 vCPUs, summing to 57 s.", "Its runs, timed or not, include those on the perfect crystal, and the semilocal search for the defect's structures."]}}